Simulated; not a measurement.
{"formula": "K2AuPuO6", "space_group": "I4/mmm", "property": "altermagnetism and spin splitting", "method": {"name": "r²SCAN+U (U = 1 eV on Pu)", "program": "dft", "known_error": "Its classing of a given order agreed with a second analysis for all 137 antiferromagnets in our tests, so it is as sure as the calculated order and structure."}, "notes": ["These values belong to the calculated collinear order, which may well not be the real one, and another order would have others.", "In the calculated order, spins are opposed in half of the Pu–Pu pairs at 5.73 Å and in half at 6.22 Å. The real crystal's pattern can be another.", "The values leave out spin–orbit coupling.", "The remaining notes are on the crystal's structure and ground state.", "The moments on plutonium are the spins alone, without the orbital moment, which opposes the spin and is usually as large or larger. The real moments on plutonium, and their order, may be quite different, or they may vanish.", "With spin–orbit coupling a gap in r²SCAN+U is usually too narrow, so it needn't be nearer the real one than the gap without.", "r²SCAN+U can choose the wrong magnetic order, or give one to a crystal that really has none."], "structure": {"cell": {"a": 5.729, "c": 9.432}, "sites": [["K", "4d", 0, 0.5, 0.25], ["Au", "2a", 0, 0, 0], ["Pu", "2b", 0, 0, 0.5], ["O", "4e", 0, 0, 0.3061], ["O", "8h", 0.2429, 0.2429, 0]], "relaxed_in": "r²SCAN+U (U = 1 eV on Pu)", "starting_structure": "a calculated one from the Alexandria database"}, "values": {"is_altermagnet": false, "largest_spin_moment_within_a_sphere_μB": 1.02}, "ground_state": {"method": "r²SCAN+U", "program": "dft", "energy_above_hull_meV_per_atom": 61, "magnetic_order": "antiferromagnetic"}, "notes_on_the_results": {"notes": ["It isn't an altermagnet, since a translation takes one spin's atoms to the other's, which makes the two spins' bands the same at every k-point. None of the orders that were searched is one."]}}